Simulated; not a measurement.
{"molecule": "CoMe(CO)3", "what": "The cross section and rate for the ionisation of tricarbonyl(methyl)cobalt by electrons, with its polarisability, in the gas", "formula": "C4H3CoO3", "ligands": {"Me": "methyl", "CO": "carbonyl"}, "about": "Each species is calculated as one molecule in vacuum, in its lowest form found. Molecules are chosen to fill series, and some have never been made.", "series": ["The ions of MMe(CO)3, in the gas", "The ions of Co(CO)3X, in the gas", "The ions of CoMe(CO)ₙ, in the gas"], "method": {"structure": "The lowest form found of the neutral, a singlet, from starts that the learned potential OrbMol-v2 proposed. It was relaxed in ωB97X-D3(BJ), in PySCF.", "cross_section": "The binary-encounter-Bethe (BEB) model of Kim and Rudd (Phys. Rev. A 50, 3954), a formula with no fitted constant, on the binding and kinetic energies of Hartree–Fock orbitals from PySCF 2.15.1. Those are in def2-TZVP. The level with the largest share (88%) of the orbital that ωB97X-D3(BJ)'s ion lacks is moved to ωB97M-V's vertical ionisation energy, as is any that lies above that, and the others keep Hartree–Fock's energies, which are often too deep. The rates depend strongly on those levels, so they're rougher than the peak. It's the total over all the ions that a collision gives, but leaves out excitation followed by autoionisation. Orbitals of like energies are listed together. Atoms beyond Ne have that basis uncontracted, and SBKJC core potentials, after Huo and Kim (Chem. Phys. Lett. 319, 576). Ionisation from those cores is left out.", "on_G₀W₀'s_levels": "The same sum, on ωB97X-D3(BJ)'s orbitals in that basis, with their binding energies from PySCF's G₀W₀ (density-fitted, by analytic continuation), and with no level moved. Each estimates a band of the photoelectron spectrum, without spin–orbit coupling, though beyond about 20 eV a real band often breaks up into satellites. Levels that DFT puts deeper than 40 eV only keep DFT's energies, and are marked so. A level's make-up is Löwdin's, in the free atoms' orbitals.", "dipole_and_polarisability": "ωB97M-V without its VV10 term, in PySCF, with all electrons in x2c-TZVPPall and diffuse functions. The polarisability is the electronic part alone, from the dipole in small static fields."}, "checks_against_measurements": ["On 1 measured peak cross section of a transition metal's compound, BEB on Hartree–Fock's levels is off by 0.30 Å² (2.0%), but that is too few to judge. BEB on G₀W₀'s levels is off by 9.7%.", "The rates, and the cross sections away from the peak, aren't checked.", "On 23 measured first photoelectron bands of transition metals' compounds (mostly closed shells), G₀W₀ is off by a mean of 0.25 eV (2.6%) and at most 0.7 eV, which passes the limit of 5% that was set beforehand. Their deeper levels aren't checked.", "On 16 measured polarisabilities (of hydrides, halides, three metallocenes and OsO4), ωB97M-V is off by a mean of 0.31 Å³ (3.6%), which passes the limit of 6% that was set beforehand, as do its trends. It had no case like this one, so this counts as unchecked."], "doubts": ["Some of these results are doubtful; see the notes after them."], "vertical_ionisation_energy_eV": {"ωB97M-V": 7.48, "PBE0-D3(BJ)": 7.59, "r²SCAN-D4": 7.94, "B2GP-PLYP-D3(BJ)": 8.58, "CCSD(T)": 7.97}, "Hartree–Fock_orbitals_[binding_eV,kinetic_eV,electrons]": [[9.6, 44.4, 2], [11.1, 177.5, 2, "moved to the ionisation energy"], [11.6, 172.9, 4], [12.8, 123.6, 2], [13.9, 84.0, 2], [14.1, 42.9, 2], [17.1, 57.3, 4], [17.8, 54.4, 8], [18.4, 54.9, 4], [19.6, 55.2, 2], [22.2, 70.4, 4], [22.9, 63.9, 2], [24.2, 35.0, 2], [41.7, 78.0, 6], [79.4, 114.5, 6], [122.5, 60.4, 2], [303.6, 435.9, 2], [309.9, 436.2, 6], [562.6, 794.4, 6]], "BEB_cross_section_Å²": {"8 eV": 0.0334, "10 eV": 0.224, "12 eV": 0.62, "15 eV": 1.43, "20 eV": 3.29, "30 eV": 7.39, "50 eV": 11.6, "70 eV": 13.2, "100 eV": 13.7, "200 eV": 12.1, "500 eV": 7.89, "1000 eV": 5.01}, "its_peak": {"eV": 100, "Å²": 13.7}, "BEB_rate_coefficient_for_Maxwellian_electrons_m³_per_s": {"kT = 2 eV": {"value": 3.4e-16, "with_the_methods'_highest_and_lowest_ionisation_energies": [2.6e-16, 3.4e-16]}, "kT = 3 eV": {"value": 2.3e-15, "with_the_methods'_highest_and_lowest_ionisation_energies": [1.9e-15, 2.3e-15]}, "kT = 5 eV": {"value": 1.4e-14, "with_the_methods'_highest_and_lowest_ionisation_energies": [1.3e-14, 1.4e-14]}, "kT = 10 eV": {"value": 7.5e-14, "with_the_methods'_highest_and_lowest_ionisation_energies": [7.2e-14, 7.5e-14]}}, "on_G₀W₀'s_levels": {"G₀W₀_levels_[binding_eV,kinetic_eV,electrons,make-up]": [[7.7, 175.8, 2, "82% Co 3d"], [8.2, 178.8, 2, "84% Co 3d"], [8.4, 170.1, 2, "81% Co 3d"], [9.5, 163.1, 2, "76% Co 3d"], [9.8, 64.0, 2, "62% C 2p, 20% Co 3d"], [13.1, 39.3, 2, "45% C 2p, 29% H 1s"], [13.7, 30.4, 2, "56% C 2p, 36% H 1s"], [15.1, 54.8, 2, "33% O 2p, 31% C 2p"], [15.1, 74.9, 2, "28% C 2s, 23% Co 3d"], [16.2, 54.6, 10, "63% O 2p, 30% C 2p"], [16.6, 53.7, 2, "55% O 2p, 36% C 2p"], [16.8, 59.4, 2, "42% O 2p, 23% C 2p"], [19.2, 72.0, 4, "55% O 2p, 20% O 2s"], [19.6, 60.5, 2, "32% O 2p, 30% C 2s"], [21.7, 34.4, 2, "50% C 2s, 37% H 1s"], [35.2, 79.1, 6, "57% O 2s"], [68.1, 114.4, 4, "100% Co 3p", "DFT's"], [68.8, 114.1, 2, "99% Co 3p", "DFT's"], [106.4, 60.2, 2, "96% Co 3s", "DFT's"], [282.2, 435.4, 8, "99% C 1s", "DFT's"], [525.6, 793.7, 6, "100% O 1s", "DFT's"]], "BEB_cross_section_Å²": {"8 eV": 0.0192, "10 eV": 0.381, "12 eV": 1.0, "15 eV": 2.04, "20 eV": 4.82, "30 eV": 9.77, "50 eV": 14.5, "70 eV": 16.1, "100 eV": 16.5, "200 eV": 14.4, "500 eV": 9.25, "1000 eV": 5.85}, "its_peak": {"eV": 94, "Å²": 16.5}, "BEB_rate_coefficient_for_Maxwellian_electrons_m³_per_s": {"kT = 2 eV": 5.2e-16, "kT = 3 eV": 3.3e-15, "kT = 5 eV": 1.9e-14, "kT = 10 eV": 1e-13}, "agreement": "Its first level, at 7.68 eV, is 3% above ωB97M-V's vertical ionisation energy. Its peak is 20% above that on Hartree–Fock's levels, and its rate at kT = 3 eV is 48% above theirs."}, "in_ωB97M-V": {"dipole_moment_D": 0.53, "mean_polarisability_Å³": 13.3}, "atoms_in_ωB97X-D3(BJ)_Å": "Co 0.000 0.000 0.000; C 0.905 -0.713 -1.626; H 0.715 0.113 -2.328; H 1.985 -0.854 -1.558; H 0.483 -1.623 -2.056; C -0.842 0.757 1.372; O -1.378 1.243 2.248; C 1.648 0.481 0.496; O 2.716 0.711 0.803; C -1.354 -1.056 -0.500; O -2.161 -1.787 -0.817", "notes_on_the_results": {"doubts": ["ωB97M-V is 0.49 eV from CCSD(T) for the vertical ionisation energy, so the main value is unsure.", "CCSD(T) is unsure, since its triples move it by 0.69 eV for the vertical ionisation energy.", "The double hybrid lies 0.63 eV outside the other functionals' range for the vertical ionisation energy. Either side may be wrong, as where one determinant describes a species badly.", "The triplet of CoMe(CO)3 lies too close to its singlet to be sure of its spin."]}, "run_times": ["ωB97X-D3(BJ) relaxations of a neutral species, with its vibrations, and its single points in four functionals and with spin–orbit coupling, and its ions at that structure, its Hartree–Fock orbitals and its dipole in small fields, in PySCF (11 atoms): 1,402 s on 8 vCPUs (AMD EPYC).", "ωB97X-D3(BJ) single points of a neutral and its cation, with the neutral's Hartree–Fock orbitals and G0W0 levels, in PySCF (11 atoms): 107 s on 8 vCPUs (AMD EPYC)."]}